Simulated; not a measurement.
{"formula": "Mg5GaAl2", "space_group": "Cmcm", "property": "plasma frequency and Fermi velocity", "method": {"name": "r²SCAN", "program": "The DFT code and BoltzTraP2 26.3.1", "known_error": "In our tests on 28 metals, its plasma frequencies missed the measured ones by 13% in the median and were mostly too high, most of all in the magnets Fe and FeSn, at 1.7 and 2.6 times the measured."}, "notes": ["BoltzTraP2 interpolated the bands from 6054 irreducible k-points. The sums over the Fermi surface are at 300 K, without spin–orbit coupling. The plasma frequency is Drude's, unscreened. All electrons are taken to have one mean free path λ, which isn't calculated. Correlations that make electrons heavier are left out."], "caution": "The crystal's structure or ground state is in some doubt; see the notes after the results.", "values": {"plasma_frequency_eV": 6.37, "rms_fermi_velocity_1e5_m_per_s": 8.65, "resistivity_times_mean_free_path_1e-16_ohm_m2": 11.3, "lowest_plasma_frequency_eV": 5.87, "highest_plasma_frequency_eV": 6.66, "resistivity_times_mean_free_path_along_best_axis_1e-16_ohm_m2": 10.5, "resistivity_times_mean_free_path_along_worst_axis_1e-16_ohm_m2": 12.9}, "structure": {"cell": {"a": 3.174, "b": 11.098, "c": 18.099}, "sites": [["Mg", "4c", 0, 0.0777, 0.25], ["Mg", "8f", 0, 0.1369, 0.0145], ["Mg", "8f", 0, 0.4657, 0.1163], ["Ga", "4c", 0, 0.3401, 0.25], ["Al", "8f", 0, 0.265, 0.6399]], "relaxed_in": "r²SCAN", "starting_structure": "a calculated one from the Alexandria database"}, "ground_state": {"method": "r²SCAN", "program": "dft", "energy_above_hull_meV_per_atom": 91, "magnetic_order": "none"}, "notes_on_the_results": {"notes": ["The plasma frequency is 6.66 eV along a, 6.56 along c and 5.87 along b, with a root mean square of 6.37. On their own k-mesh, these sums have 0.41 states per eV and atom at the Fermi level.", "The resistivity times λ is 10.5 × 10⁻¹⁶ Ω m² along a, 10.8 along c and 12.9 along b, with a harmonic mean of 11.3.", "The remaining notes are on the crystal's structure and ground state.", "The crystal's relaxation moved far from the starting structure."]}, "run_times": {"this_property": ["r²SCAN single point with band energies, 15 runs (16 atoms, 160 k-points): from 11 s (bands at 72 k-points) to 87 s (bands at 1,513 k-points) on 16 vCPUs, summing to 9.5 min.", "BoltzTraP2, band interpolation and Boltzmann transport, 5 runs (16 atoms, 11 bands): from 6 s (72 irreducible k-points) to 38 s (2,244 irreducible k-points) on 4 vCPUs (AMD EPYC), summing to 82 s.", "BoltzTraP2, band interpolation and Boltzmann transport (16 atoms, 11 bands, 6,054 irreducible k-points): 2.2 min on 32 vCPUs (AMD EPYC).", "Together these used 3.8 vCPU-hours."]}}